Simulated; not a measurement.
{"formula": "Ag5SbS4", "space_group": "Cmc2_1", "property": "relaxed structure and ground state", "method": {"name": "vdW-DF-cx", "program": "VASP 6.6.1", "in_general": "The crystal is relaxed with density functional theory in VASP, a plane-wave PAW code, using vdW-DF-cx, a nonlocal van der Waals functional, with spin. DFT starts from a learned potential's guess (PET-MAD or PET-OMat) where that lies near the starting structure, and from the starting structure too where the guess goes far. A few collinear magnetic orders are tried wherever a moment survives, and the relaxation keeps the starting symmetry unless such an order lowers it. All this is at 0 K, for perfectly ordered crystals, without zero-point energy, spin–orbit coupling or a Hubbard U. VASP gives the energies, forces and stresses, and our own optimiser moves the atoms and the cell, with the stress corrected for the finite cutoff."}, "values": {"volume_Å3_per_atom": 19.96, "density_g_per_cm3": 6.57, "formation_energy_eV_per_atom": -0.105, "band_gap_eV": 0.61, "least_direct_gap_eV": 0.65, "magnetic_order": "none"}, "structure": {"cell": {"a": 7.777, "b": 12.287, "c": 8.356}, "sites": [["Ag", "4a", 0, 0.1541, 0], ["Ag", "8b", 0.1883, 0.0668, 0.2978], ["Ag", "8b", 0.1811, 0.3779, 0.1254], ["Sb", "4a", 0, 0.3285, 0.5512], ["S", "4a", 0, 0.0364, 0.6045], ["S", "4a", 0, 0.4865, 0.9291], ["S", "8b", 0.2338, 0.2667, 0.3707]], "relaxed_in": "vdW-DF-cx", "starting_structure": "a measured one from the Crystallography Open Database", "before_relaxation": {"space_group": "Cmc2_1", "cell": {"a": 7.833, "b": 12.458, "c": 8.527}, "sites": [["Ag", "4a", 0, 0.1451, 0], ["Ag", "8b", 0.1861, 0.0648, 0.3393], ["Ag", "8b", 0.1856, 0.3769, 0.1554], ["Sb", "4a", 0, 0.3309, 0.5687], ["S", "4a", 0, 0.0276, 0.6461], ["S", "4a", 0, 0.4858, 0.964], ["S", "8b", 0.2294, 0.267, 0.4008]]}}, "measured": ["Measured at an unlisted temperature: a = 7.833 Å, b = 12.458 Å and c = 8.527 Å (Leitl et al., Mineralogical Magazine, 2009; COD 9013429). The relaxed volume is 4.0% smaller. In the measured cell, the relaxed fractional coordinates put every atom within 0.28 Å of its measured place."], "notes_on_the_results": {"notes": ["Relaxed Ag₅SbS₄: space group Cmc2_1, 20 atoms in the primitive cell, 19.96 Å³ per atom, 6.57 g/cm³", "Neighbours: Ag1 has 3 S (1 at 2.50 and 2 at 2.53 Å) and 2 Ag at 3.08 Å [AgS₃, with angles of 110 and 121°]. Ag2 has 4 S at 2.52 to 2.98 Å and 4 Ag at 2.91 to 3.08 Å. Ag3 has 5 S (4 at 2.50 to 2.85 and 1 at 3.35 Å) and 4 Ag at 2.82 to 3.26 Å. Sb has 3 S (2 at 2.48 and 1 at 2.49 Å) [SbS₃ trigonal pyramid]. S1 has 7 Ag at 2.50 to 2.98 Å. S2 has 1 Sb at 2.49 Å and 6 Ag (2 at 2.54, 2 at 2.74 and 2 at 3.35 Å). S3 has 1 Sb at 2.48 Å and 4 Ag at 2.50 to 2.85 Å. The shortest Ag–Sb distance is 3.43 Å.", "Formation energy: −0.105 eV per atom, from fcc Ag (space group Fm-3m), rhombohedral Sb (space group R-3m) and orthorhombic S₈ (space group Fddd).", "Magnetism: no moments survive from a start with parallel spins.", "Band gap (vdW-DF-cx): 0.61 eV, indirect, from a point near k = (0, 1, 0.44) to Γ. The least direct gap is 0.65 eV, at Γ. Here k is in the reciprocal axes of the conventional cell."]}, "run_times": {"this_calculation": ["VASP, vdW-DF-cx single point, 3 runs (20 atoms): from 1.8 min (16 k-points, spin-polarised, light settings) to 4.0 min (64 k-points) on 32 vCPUs (Intel Xeon), summing to 8.7 min.", "The learned potential PET-OMat, finite-difference Hessian to precondition DFT's relaxation (20 atoms): 8 s on 4 vCPUs (Intel Xeon).", "VASP, vdW-DF-cx relaxation (20 atoms, 36 k-points, 7 steps): 13 min on 32 vCPUs (Intel Xeon).", "VASP, vdW-DF-cx single point with band energies (20 atoms, 48 k-points, bands at 99 k-points): 15 min on 32 vCPUs (Intel Xeon).", "Together these used 20 vCPU-hours."]}}